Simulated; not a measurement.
{"formula": "SrSO4", "space_group": "Pnma", "property": "the elastic constants, and the bulk, shear and Young's moduli, in HSE06+D3", "method": {"name": "small strains in HSE06, starting from the crystal as relaxed in HSE06+D3", "program": "dft", "run_in": "HSE06+D3", "as_run": ["The DFT code strained the relaxed crystal in HSE06+D3. Its stresses are corrected for a coarse k-mesh by runs of r²SCAN+rVV10."], "in_general": "The crystal is relaxed in HSE06, with D3 dispersion if its ground state is in HSE06+D3 or has layers, chains or molecules, and strained slightly along each independent direction, in its magnetic order. Each cell's atoms are relaxed on a coarse k-mesh, and r²SCAN's change of stress on a fine one corrects for that, except in magnetic, correlated or nearly gapless insulators. The moduli are Hill's means at 0 K. The DFT code relaxes the crystal and each strained cell's atoms, and gives the stresses. Our own scripts combine them and fit the constants."}, "notes": ["The DFT code strained the relaxed crystal in HSE06+D3. Its stresses are corrected for a coarse k-mesh by runs of r²SCAN+rVV10."], "caution": "Some of these results are doubtful; see the notes after them.", "structure": {"cell": {"a": 8.282, "b": 5.326, "c": 6.83}, "sites": [["Sr", "4c", 0.1834, 0.25, 0.1579], ["S", "4c", 0.0629, 0.25, 0.6841], ["O", "4c", 0.1959, 0.25, 0.5421], ["O", "4c", 0.4054, 0.25, 0.9106], ["O", "8d", 0.0777, 0.0251, 0.8105]], "relaxed_in": "HSE06+D3", "starting_structure": "a measured one from the Crystallography Open Database"}, "values": {"bulk_modulus_in_HSE06+D3_in_GPa": null, "shear_modulus_in_HSE06+D3_in_GPa": null, "Young's_modulus_in_HSE06+D3_in_GPa": null}, "notes_on_the_results": {"notes": ["Stiffness: a strain of about 1% moves atoms by up to 0.18 Å, too far for the stresses to be taken as linear in it, so there are no reliable elastic constants. The crystal is very soft along that motion, or unstable.", "A linear fit to the stresses all the same gives, in GPa, C₁₁ = 115, C₁₂ = 52.2, C₁₃ = 50.7, C₂₂ = 100, C₂₃ = 37.4, C₃₃ = 131, C₄₄ = 2.5, C₅₅ = 43.9, C₆₆ = 27.0 (atoms relaxed under strains of about 1%, x along a and y in the plane of a and b). Hill's mean of those gives a bulk modulus of 69.1 GPa and a shear modulus of 19.0 GPa. These numbers may be far off, and don't count as results."]}, "run_times": {"this_calculation": ["r²SCAN+rVV10 relaxation in a fixed cell for the elastic constants, 7 runs (24 atoms, 72 k-points): from 30 s (7 steps) to 2.3 min (10 steps) on 16 vCPUs, summing to 9.8 min.", "HSE06+D3 relaxation in a fixed cell for the elastic constants, 6 runs (24 atoms, 12 k-points): from 3.6 min (5 steps) to 7.5 min (12 steps) on 16 vCPUs, summing to 27 min.", "r²SCAN+rVV10 single point for the elastic constants, 6 runs (24 atoms, 12 k-points): 9 to 11 s each on 4 vCPUs (AMD EPYC), summing to 62 s.", "r²SCAN+rVV10 single point for the elastic constants, 6 runs (24 atoms, 72 k-points): 6 to 16 s each on 16 vCPUs (AMD EPYC), summing to 55 s.", "Together these used 10 vCPU-hours."]}}